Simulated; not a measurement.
{"material": "amorphous Ge₃₀S₃₉Se₃₁", "family": "selector and phase-change alloys", "design": {"base": "Ge", "second": "Se", "second_percent": 31, "third": "S", "third_percent": 39, "fourth": null, "fourth_percent": 0}, "nominal_atomic_percent": {"Ge": 30.0, "S": 39.0, "Se": 31.0}, "method": "One cell of this glass, which learned potentials quenched from the melt and DFT then relaxed. One cell's values scatter about the glass's. The melts were cooled under a load, which was chosen to bring six trial glasses near their measured densities. So fast a quench leaves more disorder than a real glass has, and the composition may really crystallise or unmix. VASP then calculated the cells in r²SCAN+rVV10 at one k-point, without spin. A cell counts as relaxed if no force is over 0.15 eV/Å. A learned potential proposes how the ions follow a strain or a field, and directions in which it slides are pinned. That can leave one cell's modulus a fifth too high. The moduli are Voigt's averages, an upper bound. Neighbours are counted within 0.4 Å of the sum of their covalent radii but not across four-membered rings, and their means are over the atoms. The mean bond length averages each kind of bond's median. The formation energy is from the elements' crystals and molecules, whose runs had their own cutoff and k-meshes, with no correction. The electrons' responses are plain r²SCAN's. The spectrum is of independent electrons on a finer mesh, with the empty bands raised by HSE06's shift. Tauc's line is fitted where α is 100,000 to 400,000 per cm. The index is at 1550 nm, from that spectrum alone. The index leaves out the defects' absorption, below the Tauc gap or under 0.25 eV in r²SCAN. A nearly gapless cell's index can be a fifth from the others'.", "check_against_measurements": {"summary": "Against measurements on chalcogenide films and glasses, this method's mean error, and its root-mean-square error in a change, were: density 3% low and 4% (32 cases, and 1 with no value); Young's modulus 14% low and 20% (32 cases); index 7% high and 11% (18 cases); dielectric constant κ 4% high and 24% (8 cases, and 2 with no value); Tauc gap 22% low and 29% (27 cases). Over amorphous materials of all sorts, they were 1% high and 2% for 50 bond lengths, and 1% high and 13% for 53 coordination numbers. Between like materials the Tauc gap did no better than predicting no change. There were too few cases to judge dielectric constant κ. No formation energy or thermal conductivity was compared.", "properties": {"density": {"bar": "met", "least_change_taken_as_resolved": "10%"}, "Young's modulus": {"bar": "missed, with an error in a change of 20%, against a bar of 13% and 44% for predicting no change", "least_change_taken_as_resolved": "22%"}, "refractive index": {"bar": "missed, with an error in a change of 11%, against a bar of 3.5% and 22% for predicting no change", "least_change_taken_as_resolved": "13%"}, "mean bond length": {"bar": "missed, with an error in a change of 2.7% among films, against a bar of 2% and 22% for predicting no change", "least_change_taken_as_resolved": "4%"}, "mean coordination number": {"bar": "missed, with an error in a change of 13% (15% among films), against a bar of 10% and 69% for predicting no change", "least_change_taken_as_resolved": "17%"}}, "failed": {"Tauc gap, between like materials": "an error in a change of 29%, against a bar of 9% and 24% for predicting no change"}}, "atoms_in_the_cell": {"Ge": 30, "S": 39, "Se": 31}, "density_g_per_cm3": 3.229, "youngs_modulus_gpa": 13.389, "mean_coordination": 2.6, "mean_bond_length_angstrom": 2.289, "formation_energy_ev_per_atom": -0.23, "static_dielectric_constant": 6.197, "refractive_index": 2.165, "tauc_gap_ev": 1.529, "bulk_modulus_gpa": 8.745, "shear_modulus_gpa": 5.378, "electronic_dielectric_constant": 4.651, "hse06_gap_between_levels_at_gamma_ev": 2.291, "failures": [], "structure_from_the_learned_potential": {"cubic_cell_side_angstrom": 14.438, "positions_angstrom": {"Ge": [[2.845, 10.806, 10.542], [12.013, 1.816, 0.515], [4.883, 2.704, 14.28], [10.605, 10.896, 2.887], [3.391, 5.181, 11.931], [5.639, 7.382, 6.382], [3.479, 9.684, 13.288], [7.635, 12.302, 9.895], [5.903, 13.079, 5.475], [13.122, 10.36, 1.173], [0.19, 5.958, 10.117], [12.455, 0.531, 7.947], [4.713, 10.766, 7.758], [0.714, 1.637, 6.019], [6.725, 5.37, 12.98], [2.834, 0.014, 0.725], [10.483, 10.796, 10.774], [6.811, 4.581, 6.095], [2.316, 7.127, 4.954], [0.551, 4.883, 6.948], [0.599, 4.233, 3.558], [8.194, 13.354, 3.817], [0.84, 13.439, 8.579], [12.031, 8.202, 10.187], [9.428, 6.041, 0.407], [7.447, 1.755, 5.679], [11.827, 5.389, 12.137], [9.893, 13.991, 9.824], [0.034, 13.53, 0.824], [8.446, 2.622, 14.057]], "S": [[13.696, 5.087, 5.122], [10.593, 1.378, 8.817], [8.037, 3.732, 12.159], [2.751, 9.949, 8.481], [4.296, 8.166, 4.792], [1.473, 9.375, 2.553], [2.367, 5.489, 9.957], [14.15, 8.057, 9.505], [6.65, 1.322, 14.399], [11.509, 6.346, 14.13], [3.869, 7.738, 14.359], [4.15, 11.767, 5.825], [10.869, 6.302, 10.354], [14.064, 0.645, 9.46], [12.109, 3.661, 1.888], [1.794, 6.732, 7.085], [6.312, 3.209, 4.406], [6.134, 0.377, 6.856], [9.982, 1.031, 14.282], [1.972, 3.19, 7.001], [7.776, 11.842, 5.403], [9.243, 12.482, 2.096], [14.048, 5.642, 12.222], [8.166, 3.225, 7.212], [7.964, 14.298, 10.889], [13.562, 4.659, 8.644], [2.483, 5.46, 3.467], [8.875, 4.056, 1.262], [13.975, 4.478, 1.571], [1.714, 13.346, 2.311], [1.628, 14.106, 6.551], [9.176, 12.504, 8.309], [1.096, 0.369, 13.775], [3.587, 1.969, 1.505], [8.018, 7.095, 13.485], [6.05, 13.87, 3.387], [1.619, 9.671, 12.032], [14.032, 11.705, 14.086], [8.278, 10.644, 11.249]], "Se": [[5.409, 6.202, 11.235], [5.413, 12.573, 9.148], [9.016, 7.237, 2.396], [3.889, 11.051, 0.756], [12.922, 11.429, 3.297], [7.729, 6.675, 5.532], [4.93, 10.457, 11.593], [4.929, 5.337, 7.324], [9.981, 9.651, 4.84], [12.551, 14.394, 1.86], [11.399, 3.094, 11.81], [9.347, 0.808, 4.625], [13.882, 11.559, 8.203], [5.491, 4.861, 0.506], [2.307, 13.14, 10.422], [10.619, 6.241, 3.758], [4.56, 13.074, 14.233], [10.881, 9.641, 8.724], [3.686, 2.804, 12.206], [12.362, 12.801, 6.924], [13.241, 2.21, 12.944], [6.406, 9.15, 7.798], [1.05, 1.919, 3.685], [12.809, 2.019, 6.188], [11.772, 8.192, 4.512], [0.812, 8.915, 4.595], [2.275, 6.407, 13.702], [11.783, 9.425, 12.197], [14.437, 8.376, 1.252], [10.854, 9.779, 0.822], [11.485, 12.906, 11.164]]}}, "structure_relaxed_by_dft": {"cubic_cell_side_angstrom": 14.459, "positions_angstrom": {"Ge": [[2.826, 10.787, 10.556], [12.035, 1.847, 0.509], [4.905, 2.709, 14.307], [10.639, 10.921, 2.878], [3.4, 5.192, 11.976], [5.63, 7.396, 6.402], [3.455, 9.685, 13.304], [7.653, 12.311, 9.897], [5.9, 13.098, 5.509], [13.138, 10.387, 1.131], [0.2, 5.975, 10.127], [12.482, 0.532, 7.981], [4.709, 10.792, 7.786], [0.701, 1.628, 6.022], [6.736, 5.38, 13.001], [2.843, 0.023, 0.732], [10.521, 10.816, 10.793], [6.825, 4.59, 6.113], [2.308, 7.12, 4.948], [0.555, 4.876, 6.952], [0.605, 4.215, 3.559], [8.195, 13.354, 3.833], [0.852, 13.439, 8.578], [12.065, 8.223, 10.178], [9.459, 6.063, 0.416], [7.469, 1.749, 5.706], [11.844, 5.41, 12.155], [9.907, 14.019, 9.833], [0.027, 13.563, 0.802], [8.466, 2.629, 14.066]], "S": [[13.719, 5.074, 5.126], [10.616, 1.399, 8.85], [8.025, 3.729, 12.159], [2.743, 9.94, 8.482], [4.27, 8.214, 4.833], [1.449, 9.383, 2.524], [2.379, 5.488, 9.98], [14.178, 8.07, 9.464], [6.672, 1.327, 14.458], [11.552, 6.355, 14.168], [3.863, 7.76, 14.409], [4.129, 11.803, 5.861], [10.897, 6.319, 10.357], [14.111, 0.638, 9.478], [12.117, 3.678, 1.909], [1.801, 6.73, 7.09], [6.339, 3.199, 4.42], [6.162, 0.373, 6.899], [10.013, 1.046, 14.283], [1.97, 3.17, 7.013], [7.751, 11.824, 5.404], [9.268, 12.522, 2.103], [14.056, 5.737, 12.242], [8.186, 3.225, 7.237], [7.969, 14.311, 10.904], [13.582, 4.666, 8.657], [2.498, 5.448, 3.467], [8.888, 4.064, 1.248], [13.978, 4.481, 1.584], [1.705, 13.365, 2.302], [1.617, 14.113, 6.54], [9.195, 12.537, 8.299], [1.108, 0.392, 13.787], [3.6, 1.981, 1.515], [8.046, 7.101, 13.495], [6.044, 13.914, 3.421], [1.595, 9.638, 12.035], [14.09, 11.722, 14.08], [8.312, 10.655, 11.258]], "Se": [[5.406, 6.231, 11.265], [5.424, 12.584, 9.187], [9.005, 7.218, 2.415], [3.851, 11.064, 0.756], [12.977, 11.424, 3.265], [7.742, 6.707, 5.593], [4.916, 10.461, 11.615], [4.911, 5.335, 7.312], [10.018, 9.714, 4.851], [12.548, 14.405, 1.821], [11.44, 3.114, 11.81], [9.361, 0.789, 4.647], [13.88, 11.58, 8.257], [5.5, 4.881, 0.508], [2.289, 13.118, 10.446], [10.613, 6.259, 3.797], [4.587, 13.09, 14.309], [10.913, 9.684, 8.729], [3.729, 2.81, 12.222], [12.397, 12.829, 6.949], [13.277, 2.236, 12.965], [6.405, 9.171, 7.809], [1.046, 1.9, 3.693], [12.815, 1.993, 6.192], [11.789, 8.219, 4.521], [0.786, 8.891, 4.561], [2.289, 6.405, 13.746], [11.835, 9.429, 12.198], [14.446, 8.394, 1.199], [10.859, 9.831, 0.796], [11.522, 12.931, 11.159]]}}, "run_times": ["melt and quench on a learned NEP in LAMMPS, and an anneal on PET-MAD-S 1.6, 6 runs (100 atoms): 1,207 to 1,262 s each on 4 vCPUs (AMD EPYC).", "r²SCAN+rVV10 relaxation in VASP, 6 runs (100 atoms): 325 to 5,673 s each on 16 vCPUs (AMD EPYC, Intel Xeon).", "r²SCAN response to a field in VASP, with no result: 177 s on 16 vCPUs (AMD EPYC).", "r²SCAN+rVV10 elastic constants in VASP, 6 runs (100 atoms): 843 to 2,309 s each on 16 vCPUs (AMD EPYC, Intel Xeon).", "HSE06 levels in VASP, 4 runs (100 atoms): 154 to 2,254 s each on 16 vCPUs (AMD EPYC, Intel Xeon).", "r²SCAN optical spectrum in VASP, 4 runs (100 atoms): 537 to 1,473 s each on 16 vCPUs (AMD EPYC, Intel Xeon).", "r²SCAN response to a field in VASP, 3 runs (100 atoms): 1,710 to 2,308 s each on 16 vCPUs (AMD EPYC).", "r²SCAN+rVV10 force constants in VASP, 3 runs (100 atoms): 836 to 914 s each on 16 vCPUs (Intel Xeon)."]}